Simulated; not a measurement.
{"step": "SiBrI2* → SiBrI* + I*", "face": "ZrSi₂(021)", "about": "Part of a network of reactions for the thermal atomic layer deposition of ZrSi2 on itself. The slab was cut from the crystal at rev-vdW-DF2's lattice (a = 3.698, b = 14.789, c = 3.674 Å), and is 8.9 Å thick, with its lowest 56% of atoms held and Si outermost. In rev-vdW-DF2 it had the lowest surface energy, by only 2.8%, of 36 endings of 9 low-index faces that aren't polar, each in its smallest cell, at chemical potentials midway between those of the film's equilibria with its two neighbouring solids. In rev-vdW-DF2's tests of this slab with Cl, CO and an adatom, a finer k-mesh than the energies' moved an energy of adsorption by up to 0.02 eV (1.3%), a wider cell (where the site was the same) by 0.03 eV (2.3%), and more held layers by 0.10 eV (7.1%), where the percentages are of those energies' mean size. By rev-vdW-DF2's static energies this ending would take up more Si even at the film's Si-poor limit, so a lone fragment here binds to a face that would probably be partly covered.", "method": "Plane-wave PAW DFT in our DFT code. rev-vdW-DF2 made the structures and vibrations, from starts that learned potentials proposed, and r²SCAN+rVV10, optB88-vdW and RPBE are single points on those structures. optB88-vdW is close kin to rev-vdW-DF2, so their agreement shows little, and RPBE has no dispersion, so it binds large fragments too weakly. A star marks what is adsorbed. Each fragment is alone in its cell on a clean face, where a film that grows is crowded and rough. Energies are electronic, with no zero-point energy unless they say so. The slab is Zr18Si36, with its lowest 30 atoms held, in a cell of 0.92 nm² by 25 Å, with a dipole correction. Its k-mesh is 2×2 shifted for structures and 3×3 for energies, which are extrapolated from a Gaussian smearing of 0.2 eV. Each energy had a search for lower electronic states. rev-vdW-DF2's also tested for a magnet, and the other methods have spin only where it found one. Wavenumbers are with the slab held still, so by the reduced mass the stretch of a bond to one of its atoms is too low, by up to about half where that atom is much the lighter. Reactants and products are each at their lowest found, and apart, from runs that aren't among those timed here. Atoms count as bonded within 1.22 times the sum of their covalent radii plus 0.1 Å, and hollows of different stacking aren't told apart.", "search": "The learned potential PET-MAD began 18 scans and 40 guesses with the bonds half made, and refined the lowest, which it also tried at 24 other places. Another learned potential climbed from 32 copies of the lowest tops. DFT tried 2 of the lowest paths, and a lower one may exist. Moves between sites and conformers are taken to be faster than the step. One calculator jumped between all these structures, which is the likely cause of any warning on its trajectory's energy.", "known_errors": ["Against 15 barriers of small molecules on Ru, Rh, Ir and NiAl, derived from measurements (three are those of functionals that match molecular beams, one of them RPBE), the mean absolute error was 0.41 eV (46% of the mean size) in rev-vdW-DF2, 0.50 (55%) in r²SCAN+rVV10, 0.35 (39%) in optB88-vdW and 0.16 (18%) in RPBE. On average rev-vdW-DF2 put the 7 from the gas 0.56 eV (77%) too low, the 5 splittings on the surface 0.29 eV (31%) too low and the 3 recombinations 0.28 eV (22%) too high. In rev-vdW-DF2, 29 differences between them of over 0.2 eV (0.87 on average) were 58% off, and 86% had the right sign. So rev-vdW-DF2 missed our pass mark (0.2 eV and 25%, with differences under 50% off and 85% right in sign). RPBE met it. Trends between faces are barely tested. No measured case had a halogen, a precursor or a large ligand, or was on Mo or a silicide.", "A random 162 steps were searched again on PET-MAD alone, about three times as hard and from another seed. In rev-vdW-DF2 its top was over 0.1 eV lower (about 14% of a typical barrier) in 24, and that much higher in 11. Only 10 of the lower ones were converged saddles that lead to the products, and those were at most 0.5 eV lower.", "As a test of the program alone, VASP made r²SCAN+rVV10 single points on the same structures for 1099 steps of smaller fragments without spin. Its barriers differed from our DFT code's by a mean 0.004 eV (0.6% of their mean size), and by at most 0.03."], "outcome": "On the lowest proposed path DFT found no saddle, and its start relaxed straight to the products. The top is no stationary point: DFT relaxed it with its reacting coordinates held where PET-MAD's path was highest, and with springs on any other bond within the adsorbate that was about to part.", "top_above_the_reactants_eV": {"rev-vdW-DF2": -0.04, "r²SCAN+rVV10": 0.0, "optB88-vdW": -0.01, "RPBE": -0.02, "range": "0.04 eV, of values near zero (0.04 eV without RPBE)"}, "reaction_energy_eV": {"rev-vdW-DF2": -0.94, "r²SCAN+rVV10": -1.07, "optB88-vdW": -0.88, "RPBE": -1.06, "range": "0.19 eV, 19% of their mean size (0.19 eV without RPBE)", "signs": "agree"}, "rates": {"about": "By transition-state theory, at kT/h over the highest in free energy of the top and the two sides, with no tunnelling, diffusion or count of equivalent paths. Where two fragments meet, a constant is per site, and is to be multiplied by both coverages. The adsorbate's atoms vibrate harmonically on a rigid slab, with imaginary modes and those under 50 cm⁻¹ raised to that, which understates the entropy of what is loosely bound.", "°C": [200, 300, 400], "forward": {"rev-vdW-DF2_zero_point_change_to_the_top_eV": -0.01, "rev-vdW-DF2_prefactor_over_the_top_at_300_°C_per_s": "1.7e+12", "log10_rate_constant_per_s": {"rev-vdW-DF2": [12.8, 12.7, 12.6], "r²SCAN+rVV10": [12.3, 12.3, 12.3], "optB88-vdW": [12.5, 12.5, 12.5], "RPBE": [12.6, 12.6, 12.5], "range": [0.5, 0.4, 0.3], "range_without_RPBE": [0.5, 0.4, 0.3]}}, "backward": {"rev-vdW-DF2_zero_point_change_to_the_top_eV": -0.01, "rev-vdW-DF2_prefactor_over_the_top_at_300_°C_per_s": "2.2e+12", "log10_rate_constant_per_s": {"rev-vdW-DF2": [2.8, 4.5, 5.7], "r²SCAN+rVV10": [0.9, 2.9, 4.4], "optB88-vdW": [3.2, 4.8, 5.9], "RPBE": [1.4, 3.3, 4.6], "range": [2.3, 1.9, 1.5], "range_without_RPBE": [2.3, 1.9, 1.5]}}}, "in_rev-vdW-DF2": {"apart": {"SiBrI2*": "Si to 1 Si; I to 1 Zr (×2)", "SiBrI*": "Si to 2 Si and 1 Zr", "I*": "I to 1 Si and 1 Zr"}, "along_the_path": {"top": {"eV_against_the_top_on_the_structures_mesh": 0.0, "parting_Si2–I4_Å": 3.02, "bonded": "Br to 1 Zr; Si to 1 Si; I to 1 Si and 1 Zr"}, "after": {"eV_against_the_top_on_the_structures_mesh": -0.51, "parting_Si2–I4_Å": 3.53, "bonded": "Br to 1 Zr; Si to 1 Si; I to 1 Zr; I to 1 Si and 1 Zr"}}, "at_the_top": {"bonds_to_the_slab_Å": {"Br1–Zr(s)": [3.04], "Si2–Si(s)": [2.31], "I4–Si(s)": [2.67], "I4–Zr(s)": [3.04]}, "own_bonds_Å": {"Br1–Si2": 2.34, "Si2–I3": 2.5, "Si2–I4": 3.02}, "bader_charge_e": -0.63, "bader_charges_e": {"Br1": -0.61, "Si2": 0.74, "I3": -0.4, "I4": -0.36}, "work_function_eV": {"clean": 4.95, "with_it": 4.66}, "d_band_centre_of_the_bonded_atoms_when_clean_eV": 1.31, "largest_move_of_a_slab_atom_Å": 0.36, "wavenumbers_cm-1": "11i 27 35 52 56 64 77 94 106 200 313 365", "structure_Å": "Br1 0.00 0.00 2.03; Si2 1.26 -1.90 1.52; I3 2.81 -2.27 3.44; I4 -1.15 -3.73 1.59; Zr(s) -0.32 0.16 -1.00; Si(s) 2.02 -1.40 -0.60; Zr(s) -2.37 -2.93 -1.08; Si(s) -0.02 -4.52 -0.70"}}, "notes": ["In rev-vdW-DF2 the top lies below the reactants or the products, so the barrier is only the rise to the higher of those."], "run_times": ["a search for a fragment's poses with the learned potential PET-MAD (58 atoms): 364 s on 16 vCPUs (Intel Xeon).", "a search for a step's saddles with the learned potential PET-MAD (58 atoms): 369 s on 16 vCPUs (Intel Xeon).", "rev-vdW-DF2 search for a saddle and its ends in our DFT code, with the learned potential PET-MAD choosing the steps, 2 runs (58 atoms): 258 to 549 s each on 16 vCPUs (AMD EPYC).", "rev-vdW-DF2 relaxation of a slab in our DFT code (54 atoms): 18 s on 16 vCPUs (AMD EPYC).", "rev-vdW-DF2 single point on a slab in our DFT code, with a search for lower electronic states, 3 runs (54 to 58 atoms): 11 to 241 s each on 16 vCPUs (AMD EPYC, Intel Xeon).", "r²SCAN+rVV10 single point on a slab in our DFT code, with a search for lower electronic states, 2 runs (54 to 58 atoms): 105 to 179 s each on 16 vCPUs (Intel Xeon).", "optB88-vdW single point on a slab in our DFT code, with a search for lower electronic states, 2 runs (54 to 58 atoms): 18 to 50 s each on 16 vCPUs (AMD EPYC, Intel Xeon).", "RPBE single point on a slab in our DFT code, with a search for lower electronic states, 2 runs (54 to 58 atoms): 16 to 19 s each on 16 vCPUs (AMD EPYC).", "searches for saddles and their ends with a learned potential, and not DFT (58 atoms): 17 s on one shared H100.", "rev-vdW-DF2 force constants of an adsorbate by finite differences in our DFT code (58 atoms): 291 s on 16 vCPUs (Intel Xeon)."]}